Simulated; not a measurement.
{"formula": "RuSi", "space_group": "P2_13", "property": "surface energy and band edges", "of": {"face": "(1 1 1)", "terminations": ["half a plane of Ru, with 3 Si at 0.61 Å beneath it as cut", "half a plane of Ru, with Si at 0.34 Å beneath it as cut"]}, "method": {"name": "r²SCAN on a slab, with HSE06 for the band edges that are marked so", "program": "dft", "known_error": "In our tests on ten faces, ionisation energies were on average 0.4 eV off in HSE06 and 0.8 in r²SCAN, and up to 1.1 and 1.7 too low (MgO), and seven faces' affinities 0.3 and 0.4 eV off on average, and up to 0.9 and 1.2; the surface energy is untested."}, "notes": ["The band edges given are the crystal's own.", "The surface stress is rough: in our test on one face of a metal, it went from 0.8 to 1.9 N/m with the mesh and the thickness.", "The cut leaves half of one plane on each side, and a face that ends in a whole plane can have very different values.", "The cut breaks 32.6 Ru–Si (2.38 to 2.70 Å) and 15.7 Ru–Ru (2.88 Å) bonds per nm², for the two new faces together.", "The slab's two sides differ, so its energy and stress are their means, and any pair of numbers is in the order of the terminations.", "The slab is bare and stoichiometric. A learned potential (PET-OMat) chose its cut and starting positions, from which r²SCAN relaxed it, with its middle held. A reconstruction may have been missed.", "The remaining notes are on the crystal's structure and ground state.", "In an intermetallic compound, boride, carbide or silicide of a transition metal, the gap in r²SCAN can be too wide as well as too narrow."], "caution": "Some of these results are doubtful; see the notes after them.", "values": {"mean_surface_energy_J_per_m2": 2.47, "ionisation_energy_eV": [4.87, 4.91], "electron_affinity_eV": [4.57, 4.61], "ionisation_energy_hse06_eV": [4.94, 5.01], "electron_affinity_hse06_eV": [4.2, 4.27], "work_function_eV": [4.76, 4.8], "mean_tensile_surface_stress_averaged_over_directions_N_per_m": 2.3, "outer_atoms_move_out_from_slab_middle_A": [{"Ru": -0.18}, {"Ru": -0.47}]}, "structure": {"cell": {"a": 4.705}, "sites": [["Ru", "4a", 0.1205, 0.1205, 0.1205], ["Si", "4a", 0.4123, 0.4123, 0.4123]], "relaxed_in": "r²SCAN", "starting_structure": "a calculated one from the Materials Project", "slab": {"atoms": 96, "thickness_A": 16.3, "surface_cell": {"a": 6.65, "b": 11.52, "gamma": 90.0}}}, "ground_state": {"method": "r²SCAN", "program": "dft", "energy_above_hull_meV_per_atom": 0, "magnetic_order": "none"}, "notes_on_the_results": {"notes": ["The slab has no gap, because its faces have states of their own or charge passes between them. Moments or a larger reconstruction could open a gap and lower the energy.", "The band edges in HSE06 rest on its gap for the crystal, of 0.74 eV. In our tests on eight semiconductors of Ru or Ir, HSE06's gaps were 0.3 eV wider than measured on average, and r²SCAN's were the nearer in six.", "HSE06 was run on a mesh that is coarse for a slab with no gap, so its band edges are less sure.", "Another cut of this face gives 2.46 J/m², as the mean of its two sides."]}, "run_times": {"this_property": ["The learned potential PET-OMat, screening and relaxations of candidate slabs, 3 runs (at most 128 atoms): from 48 s (1 face) to 2.2 min (8 faces) on 16 vCPUs (AMD EPYC), summing to 4.0 min.", "r²SCAN relaxation in a fixed cell, 12 runs (cell with vacuum): from 41 s (24 atoms, 25 k-points, 6 steps) to 46 min (96 atoms, 24 k-points, 4 steps) on 16 vCPUs, summing to 80 min.", "r²SCAN single point, 15 runs: from 12 s (32 atoms, 20 k-points, cell with vacuum) to 15 min (96 atoms, 45 k-points, cell with vacuum) on 16 vCPUs, summing to 57 min.", "r²SCAN single point, 7 runs: from 28 s (8 atoms, 325 k-points) to 2.9 min (8 atoms, 1,944 k-points) on 4 vCPUs, summing to 8.6 min.", "HSE06 single point with band energies, 3 runs (8 atoms, 128 k-points): from 18 s (bands at 3 k-points) to 85 s (bands at 10 k-points) on 16 vCPUs (AMD EPYC), summing to 2.4 min.", "r²SCAN single point with band energies, 2 runs (8 atoms, bands at 1 k-point): 4 s (128 k-points) and 5 s (250 k-points) on 4 vCPUs (AMD EPYC).", "HSE06 single point, 3 runs (cell with vacuum): from 3.9 min (24 atoms, 25 k-points) to 11 min (32 atoms, 20 k-points) on 16 vCPUs, summing to 23 min.", "HSE06 single point (64 atoms, 8 k-points, cell with vacuum): 34 min on 32 vCPUs (AMD EPYC).", "Together these used 63 vCPU-hours.", "These runs were for 4 cuts of its faces together."]}}